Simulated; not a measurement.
{"formula": "C7H19CoN12", "space_group": "P-1", "property": "spin–orbit splittings at the band edges", "method": {"name": "r²SCAN with spin–orbit coupling", "program": "dft", "known_error": "In our tests on 11 semiconductors with no atom heavier than tellurium, r²SCAN's split-off energies were typically 5% under the measured ones (in Carrier and Wei, arXiv:cond-mat/0403409), while its gaps are usually too narrow, and its spin splittings have had only one test against measurement (Sakano et al., arXiv:1205.3005)."}, "notes": ["The bands, and so the gap, were made self-consistent with spin–orbit coupling, with no atom moved.", "The crystal has an inversion, which with time reversal keeps every level twofold, so no band's spins are split.", "Coordinates of k are in the reciprocal axes of the conventional cell.", "The remaining notes are on the crystal's structure and ground state.", "r²SCAN makes azides too stable beside N₂. So an azide can seem stable though the real one would release energy by giving off N₂.", "In a crystal of molecules, the gap in r²SCAN+rVV10 was typically 35 to 45% narrower than by G₀W₀ in our tests."], "values": {"r²SCAN_gap_without_the_coupling_eV": 2.09, "r²SCAN_gap_with_the_coupling_eV": 2.09, "valence_top_at": "zone-boundary point k = (0.5, 0, −0.5)", "conduction_bottom_at": "zone-boundary point k = (0, 0.5, −0.5)", "valence_spin_splitting_meV": 0, "valence_spin_splitting_coefficient_α_eV_Å": 0, "conduction_spin_splitting_meV": 0, "conduction_spin_splitting_coefficient_α_eV_Å": 0}, "structure": {"cell": {"a": 8.678, "b": 8.74, "c": 9.406, "alpha": 106.12, "beta": 90.6, "gamma": 105.97}, "sites": [["Co", "2i", 0.1307, 0.2904, 0.2718], ["C", "2i", 0.2121, 0.9701, 0.2423], ["C", "2i", 0.2974, 0.6566, 0.3812], ["C", "2i", 0.3345, 0.3101, 0.0238], ["C", "2i", 0.3402, 0.0157, 0.1416], ["C", "2i", 0.4256, 0.6408, 0.2758], ["C", "2i", 0.4358, 0.1969, 0.1983], ["C", "2i", 0.4735, 0.4839, 0.2618], ["N", "2i", 0.0086, 0.2381, 0.0791], ["N", "2i", 0.0706, 0.7199, 0.6333], ["N", "2i", 0.0811, 0.6848, 0.9379], ["N", "2i", 0.0834, 0.0478, 0.232], ["N", "2i", 0.1103, 0.2287, 0.648], ["N", "2i", 0.1456, 0.5286, 0.3138], ["N", "2i", 0.1697, 0.6152, 0.9612], ["N", "2i", 0.1743, 0.2759, 0.5546], ["N", "2i", 0.1848, 0.8402, 0.679], ["N", "2i", 0.2466, 0.328, 0.4621], ["N", "2i", 0.2973, 0.9539, 0.7177], ["N", "2i", 0.3522, 0.3212, 0.1833], ["H", "2i", -0.0009, 0.0077, 0.2988], ["H", "2i", 0.0273, -0.0052, 0.1266], ["H", "2i", 0.0584, 0.545, 0.3834], ["H", "2i", 0.1115, 0.5499, 0.2185], ["H", "2i", 0.1577, 0.8358, 0.214], ["H", "2i", 0.2641, 0.0142, 0.3579], ["H", "2i", 0.2595, 0.1878, 0.9601], ["H", "2i", 0.2784, 0.7794, 0.4065], ["H", "2i", 0.2789, 0.4019, 0.0074], ["H", "2i", 0.2875, 0.9825, 0.027], ["H", "2i", 0.3297, 0.6366, 0.4856], ["H", "2i", 0.3839, 0.6479, 0.1683], ["H", "2i", 0.4253, 0.9439, 0.1406], ["H", "2i", 0.454, 0.3309, 0.9835], ["H", "2i", 0.4174, 0.5123, 0.7967], ["H", "2i", 0.472, 0.2258, 0.3164], ["H", "2i", 0.4542, 0.7796, 0.8584], ["H", "2i", 0.4663, 0.2539, 0.6829], ["H", "2i", 0.5024, 0.4788, 0.3731]], "relaxed_in": "r²SCAN+rVV10", "starting_structure": "a measured one from the Crystallography Open Database"}, "ground_state": {"method": "r²SCAN+rVV10", "program": "dft", "energy_above_hull_meV_per_atom": 235, "magnetic_order": "none"}, "notes_on_the_results": {"notes": ["Without the coupling, neither edge is a threefold level that lies clear of the other bands, so no split-off energy is given.", "The remaining notes are on the crystal's structure and ground state.", "Its volume ends 6% smaller than in the measured structure from which it began. The calculation leaves out thermal and zero-point expansion."]}, "run_times": {"this_property": ["r²SCAN single point, 2 runs (78 atoms): 7 s (18 k-points) and 21 s (72 k-points) on 16 vCPUs (AMD EPYC).", "r²SCAN single point with band energies, 2 runs (78 atoms, 18 k-points): 19 s (bands at 59 k-points) and 2.4 min (bands at 98 k-points) on 16 vCPUs.", "r²SCAN+SOC single point with band energies (78 atoms, 18 k-points, with a search for the band edges over many further k-points): 54 s on 16 vCPUs (Intel Xeon).", "Together these used 65 vCPU-minutes."]}}